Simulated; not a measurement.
{"material": "GaN with Zn on 4.17% of the cation sites and Ti on 4.17% of the cation sites, stress-free", "wanted": "its permittivity, stiffness and piezoelectric constants", "series": ["Wurtzites with 2 Zn on cation sites and 2 Ti on cation sites, in a cell of 48 formula units, stress-free: the host changes", "GaN with 2 X on cation sites and 2 Ti on cation sites, in a cell of 48 formula units, stress-free: the element X changes", "GaN with 2 Zn on cation sites and 2 X on cation sites, in a cell of 48 formula units, stress-free: the element X changes", "GaN with n Zn on cation sites and n Ti on cation sites, in a cell of 48 formula units, stress-free: the number n changes"], "method": "Plane-wave PAW DFT in our DFT code, at 0 K, in a neutral periodic cell of 48 formula units, Ga44Zn2Ti2N48, with a smooth cutoff centred at 570 eV (510 in HSE06). Structures were searched with the learned potential PET-MAD, and relaxed on the forces of r²SCAN+rVV10. The cations are in one fixed quasi-random arrangement. The cell's a and c are relaxed, and it keeps its hexagonal shape. Values in r²SCAN, PBEsol, LDA and HSE06 are each relaxed again in that functional, on its own lattice. Gaps are between the last filled and the first empty level on four k-points that include Γ, after a search for lower electronic states. Optical permittivities and Born charges are by perturbation theory, on k-points that our DFT code refines. The ions' harmonic response, the stiffness and the Berry phases are by finite differences on a shifted 2×2×2 k-mesh, and in HSE06 on those four points.", "definitions": "Permittivities are relative and at fixed strain, stiffnesses are at fixed field, and piezoelectric constants are the proper ones. All are those of one domain, with no part from moving walls, hopping defects or a change of phase. Axis 3 is c, from a cation to the anion that it bonds along c, and the tensors are averaged about it. d33f = e33/C33 and e31f = e31 − e33·C13/C33 are a clamped film's, kt² = e33²/(e33² + ε₀·ε33·C33), and the sound speed is the longitudinal one at open circuit. The effective polar frequency is that at which one vibration with all the Born charges' strength would give the ions' part of the permittivity. The shifts are means along axis 3, for a field or a strain along it, and linearity is tested only there. Coordinations are Hoppe's effective ones.", "known_errors": ["Mean errors of r²SCAN+rVV10 against measurements at room temperature, with marks that were set beforehand: undoped wurtzites' stiffness, 5% on 15 values (mark 10%); undoped wurtzites' piezoelectric constants, 17% on 6 values (mark 20%); undoped wurtzites' static permittivity, 8% on 5 values (mark 15%); d33 in wurtzite alloys other than AlScN, 57% on 4 values (mark 30%), which misses; their gain in d33, 37% on 6 changes with doping (mark 50%); wurtzites' optical permittivity, 12% on 11 values (mark 10%) and 37% on 5 changes with doping (mark 50%), which misses.", "For GaN alone, the sizes were off by these amounts: static permittivity +0 to +1% (2 values); stiffness −2 to +5% (5 values); optical permittivity +1% (1 value).", "Most alloys' measured values are films' or resonators', and laboratories differ by up to about half, so that error may not all be the method's. Strained films, GaN's piezoelectric constants and hosts other than AlN, GaN and ZnO weren't checked against measurements.", "Against denser k-meshes, in three alloys, the semilocal permittivities, stiffnesses and e33 moved by 0.2% at most, and the shears' e by under 2%.", "In 8 polar cells VASP, along our DFT code's patterns of shifts, differed on average by 12.6% in the ions' part of ε33, 1.2% in e33 and 0.3% in C33.", "In 12 nitride alloys, the standard deviation between two or three quasi-random arrangements was 0 to 8% in e33, 1 to 12% in d33f and 0 to 5% in ε33."], "phases": {"wurtzite": {"static_permittivity_33": {"r²SCAN+rVV10": 11.17, "r²SCAN": 11.26, "PBEsol": 11.88, "LDA": 11.39, "HSE06": 10.9}, "static_permittivity_11": {"r²SCAN+rVV10": 9.95, "r²SCAN": 10.02, "PBEsol": 10.56, "LDA": 10.17, "HSE06": 9.66}, "optical_permittivity_33": {"r²SCAN+rVV10": 5.76, "r²SCAN": 5.75, "PBEsol": 6.28, "LDA": 6.09, "HSE06": 5.39}, "optical_permittivity_11": {"r²SCAN+rVV10": 5.55, "r²SCAN": 5.54, "PBEsol": 6.03, "LDA": 5.86, "HSE06": 5.21}, "e33_C_per_m2": {"r²SCAN+rVV10": 0.81, "r²SCAN": 0.75, "PBEsol": 0.78, "LDA": 0.84, "HSE06": 0.78}, "e31_C_per_m2": {"r²SCAN+rVV10": -0.42, "r²SCAN": -0.39, "PBEsol": -0.41, "LDA": -0.45, "HSE06": -0.39}, "e15_C_per_m2": {"r²SCAN+rVV10": -0.28, "r²SCAN": -0.26, "PBEsol": -0.27, "LDA": -0.3, "HSE06": -0.26}, "d33_pm_per_V": {"r²SCAN+rVV10": 2.9, "r²SCAN": 2.7, "PBEsol": 3.0, "LDA": 3.0, "HSE06": 2.8}, "d31_pm_per_V": {"r²SCAN+rVV10": -1.5, "r²SCAN": -1.4, "PBEsol": -1.5, "LDA": -1.6, "HSE06": -1.4}, "d15_pm_per_V": {"r²SCAN+rVV10": -3.1, "r²SCAN": -2.7, "PBEsol": -3.1, "LDA": -3.2, "HSE06": -2.8}, "d33f_pm_per_V": {"r²SCAN+rVV10": 2.12, "r²SCAN": 1.97, "PBEsol": 2.14, "LDA": 2.17, "HSE06": 2.06}, "e31f_C_per_m2": {"r²SCAN+rVV10": -0.64, "r²SCAN": -0.58, "PBEsol": -0.62, "LDA": -0.68, "HSE06": -0.6}, "thickness_coupling_kt2_percent": {"r²SCAN+rVV10": 1.7, "r²SCAN": 1.5, "PBEsol": 1.6, "LDA": 1.8, "HSE06": 1.6}, "C33_GPa": {"r²SCAN+rVV10": 383, "r²SCAN": 379, "PBEsol": 362, "LDA": 388, "HSE06": 381}, "C11_GPa": {"r²SCAN+rVV10": 351, "r²SCAN": 348, "PBEsol": 331, "LDA": 353, "HSE06": 354}, "C12_GPa": {"r²SCAN+rVV10": 138, "r²SCAN": 133, "PBEsol": 130, "LDA": 140, "HSE06": 134}, "C13_GPa": {"r²SCAN+rVV10": 103, "r²SCAN": 99, "PBEsol": 98, "LDA": 106, "HSE06": 101}, "C44_GPa": {"r²SCAN+rVV10": 92, "r²SCAN": 93, "PBEsol": 87, "LDA": 91, "HSE06": 96}, "sound_speed_along_c_km_per_s": {"r²SCAN+rVV10": 8.04, "r²SCAN": 8.01, "PBEsol": 7.83, "LDA": 8.0, "HSE06": 8.04}, "gap_eV": {"r²SCAN+rVV10": 2.3, "r²SCAN": 2.3, "PBEsol": 1.84, "LDA": 2.07, "HSE06": 3.2}, "lattice_constants_A": {"r²SCAN+rVV10": [3.185, 5.177], "r²SCAN": [3.192, 5.188], "PBEsol": [3.19, 5.187], "LDA": [3.16, 5.141], "HSE06": [3.193, 5.18]}, "what_explains_them_in_r²SCAN+rVV10": {"c_over_a": 1.625, "mean_u": 0.377, "least_and_most_buckling_of_a_column_A": [0.6, 0.66], "volume_per_cation_site_A3": 22.74, "density_g_per_cm3": 6.034, "by_element": {"Ga": {"coordination": 4.0, "bond_A": 1.944, "bader_charge_e": 1.67, "born_charge_11_33_e": [2.66, 2.8], "shift_against_N_pm_per_MV_per_cm": 0.24, "shift_against_N_pm_per_percent_of_strain": 0.85}, "Zn": {"coordination": 4.0, "bond_A": 2.02, "bader_charge_e": 1.12, "born_charge_11_33_e": [1.88, 2.03], "shift_against_N_pm_per_MV_per_cm": 0.24, "shift_against_N_pm_per_percent_of_strain": 1.12}, "Ti": {"coordination": 4.0, "bond_A": 1.926, "bader_charge_e": 2.05, "born_charge_11_33_e": [3.26, 3.83], "shift_against_N_pm_per_MV_per_cm": 0.21, "shift_against_N_pm_per_percent_of_strain": 1.31}, "N": {"coordination": 4.0, "bond_A": 1.946, "bader_charge_e": -1.66, "born_charge_11_33_e": [-2.65, -2.81]}}, "effective_polar_frequency_11_33_per_cm": [549, 524], "ions'_part_of_the_permittivity_33": {"linear": 5.41, "between fields of ±1 MV/cm": 5.41}, "with_the_ions_clamped": {"e33_C_per_m2": -0.92, "C33_GPa": 453}, "ions'_part_of_e33_C_per_m2": {"linear": 1.73, "between strains of ±0.5%": 1.73}}}}, "changes": {"from": "GaN, stress-free", "the wurtzite phase's static permittivity along c": {"r²SCAN+rVV10": 0.63, "r²SCAN": 0.63, "PBEsol": 0.69, "LDA": 0.69, "HSE06": 0.62, "methods_agree_on_the_sign": "yes"}, "the wurtzite phase's e33, in C/m²": {"r²SCAN+rVV10": 0.02, "r²SCAN": 0.02, "PBEsol": 0.03, "LDA": 0.03, "HSE06": 0.01, "methods_agree_on_the_sign": "too close to tell"}, "the wurtzite phase's d33 with its plane clamped, in pm/V": {"r²SCAN+rVV10": 0.16, "r²SCAN": 0.15, "PBEsol": 0.18, "LDA": 0.19, "HSE06": 0.14, "methods_agree_on_the_sign": "yes"}, "the wurtzite phase's thickness coupling kt², in %": {"r²SCAN+rVV10": 0.1, "r²SCAN": 0.1, "PBEsol": 0.1, "LDA": 0.1, "HSE06": 0.0, "methods_agree_on_the_sign": "too close to tell"}, "the wurtzite phase's C33, in GPa": {"r²SCAN+rVV10": -21, "r²SCAN": -20, "PBEsol": -20, "LDA": -21, "HSE06": -20, "methods_agree_on_the_sign": "yes"}}, "r²SCAN+rVV10_structure_of_the_wurtzite_phase": {"cell_A": [[9.555, 0.0, 0.0], [0.0, 11.033, 0.0], [0.0, 0.0, 10.354]], "fractional_positions": {"Ga": "0.0002 0.0005 0.9999; 0.1671 0.2498 0.9992; 0.0004 0.1666 0.2502; 0.1658 0.4153 0.2485; 0.0018 0.9996 0.5002; 0.1680 0.2467 0.5008; 0.0000 0.1668 0.7498; 0.1658 0.4156 0.7499; 0.9999 0.4997 0.9992; 0.1663 0.7504 0.9993; 0.0024 0.6658 0.2514; 0.1666 0.9173 0.2517; 0.9976 0.5000 0.5024; 0.1640 0.7533 0.5015; 0.9998 0.6664 0.7497; 0.1673 0.9181 0.7506; 0.3331 0.0004 0.9991; 0.4999 0.2506 0.9992; 0.3331 0.1665 0.2511; 0.4988 0.4140 0.2488; 0.4991 0.2458 0.5020; 0.3349 0.1651 0.7497; 0.3342 0.4993 0.9996; 0.4994 0.7504 0.9968; 0.3308 0.6667 0.2492; 0.4996 0.9199 0.2520; 0.5003 0.7541 0.5012; 0.3326 0.6683 0.7493; 0.4988 0.9183 0.7498; 0.6667 0.0004 0.9995; 0.8329 0.2494 0.9992; 0.6668 0.1665 0.2503; 0.8359 0.4144 0.2506; 0.6657 0.9996 0.5006; 0.8333 0.2484 0.5010; 0.6650 0.1666 0.7492; 0.8319 0.4166 0.7498; 0.6655 0.4987 0.9968; 0.8341 0.7509 0.9973; 0.8339 0.9201 0.2516; 0.6696 0.4984 0.5027; 0.8354 0.7522 0.5008; 0.6674 0.6661 0.7492; 0.8337 0.9177 0.7496", "Zn": "0.3328 0.0005 0.5019; 0.5016 0.4150 0.7504", "Ti": "0.3330 0.4999 0.4993; 0.6669 0.6669 0.2481", "N": "0.9998 0.0003 0.1880; 0.1661 0.2501 0.1877; 0.0001 0.1668 0.4384; 0.1660 0.4179 0.4390; 0.0000 0.0006 0.6888; 0.1668 0.2500 0.6888; 0.0000 0.1669 0.9384; 0.1669 0.4172 0.9383; 0.0000 0.5001 0.1884; 0.1665 0.7497 0.1880; 0.9993 0.6653 0.4390; 0.1610 0.9137 0.4362; 0.9997 0.4996 0.6896; 0.1654 0.7508 0.6893; 0.9997 0.6665 0.9388; 0.1657 0.9163 0.9400; 0.3331 0.9997 0.1878; 0.5008 0.2493 0.1885; 0.3330 0.1727 0.4354; 0.5011 0.4177 0.4387; 0.3325 0.9989 0.6960; 0.4998 0.2445 0.6866; 0.3333 0.1672 0.9396; 0.4995 0.4171 0.9451; 0.3327 0.5001 0.1905; 0.5004 0.7488 0.1887; 0.3332 0.6666 0.4391; 0.5057 0.9142 0.4362; 0.3262 0.5039 0.6808; 0.5005 0.7498 0.6886; 0.3329 0.6664 0.9382; 0.5007 0.9162 0.9398; 0.6672 0.0000 0.1878; 0.8334 0.2498 0.1880; 0.6675 0.1664 0.4379; 0.8341 0.4153 0.4379; 0.6674 0.9990 0.6890; 0.8332 0.2499 0.6889; 0.6666 0.1665 0.9383; 0.8333 0.4166 0.9392; 0.6677 0.5012 0.1904; 0.8331 0.7499 0.1893; 0.6675 0.6661 0.4338; 0.8336 0.9173 0.4388; 0.6724 0.5035 0.6865; 0.8339 0.7510 0.6884; 0.6671 0.6668 0.9396; 0.8336 0.9168 0.9387"}}, "run_times": ["one phase's search with PET-MAD, and its r²SCAN+rVV10 relaxations in our DFT code, 2 runs (96 atoms): 144 to 188 s each on 8 vCPUs (AMD EPYC).", "r²SCAN+rVV10 relaxations and responses to fields and strains, for 1 phase, in our DFT code (96 atoms): 114 s on one H200.", "the phases relaxed again in r²SCAN, in our DFT code, with steps from PET-MAD (96 atoms): 74 s on 8 vCPUs (AMD EPYC).", "r²SCAN relaxations and responses to fields and strains, for 1 phase, in our DFT code (96 atoms): 82 s on one H100.", "the phases relaxed again in PBEsol, in our DFT code, with steps from PET-MAD (96 atoms): 40 s on 8 vCPUs (AMD EPYC).", "PBEsol relaxations and responses to fields and strains, for 1 phase, in our DFT code (96 atoms): 66 s on one H200.", "the phases relaxed again in LDA, in our DFT code, with steps from PET-MAD (96 atoms): 56 s on 8 vCPUs (AMD EPYC).", "LDA relaxations and responses to fields and strains, for 1 phase, in our DFT code (96 atoms): 52 s on one H200.", "HSE06 relaxations and responses to fields and strains, for 1 phase, in our DFT code (96 atoms): 175 s on one H200."]}